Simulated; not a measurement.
{"material": "Pb(111) on Si₂N₂O(110) (sinoite structure)", "family": "metal films on covalent crystals", "design": {"metal": "Pb(111)", "substrate": "Si2N2O(110)"}, "interface": "Pb(111) on Si₂N₂O(110) (sinoite structure)", "metal_structure": "fcc", "model": "A clean film on a clean face, at 0 K. It is strained to a common cell with at least six of its atoms to a layer, and never to a smaller one or a multiple of that, even where the two lattices match, so it usually meets the face at many different sites. The work of adhesion is the work to part them, or twice the metal's surface energy if that is less. The contact angle follows from it by the Young–Dupré equation.", "method": "r²SCAN+rVV10 with PAW at 450 eV, in the DFT code. The learned potential PET-MAD searched for the face's reconstruction and the film's placing, and DFT relaxed the lowest that it found, with the ceramic's lower half held and the film's outer layers rigid. There is no dipole correction. Each material's crystal and surface energy, and an insulator's band edges, were calculated once beforehand, and aren't among this design's timed runs.", "check_against_measurements": {"summary": "This method failed its check. The work of adhesion was compared with published wetting, mostly read at second hand. Nearly all is of liquid drops, whose works were divided by 0.78, the median ratio of the liquids' measured tensions to the calculated surface energies. On 27 pairs, changes were 0.65 J/m² off, where 0.45 was allowed and predicting none gives 0.61, and the values were 0.7 J/m² too high on average, perhaps because the measured faces were oxidised. Changes of metal on one crystal were 0.44 off, against 0.70, and changes of crystal 0.92, against 0.36. The angle was not scored, and the height and the barrier are unchecked. Only six of the listed crystals were compared, and no film of Sb, Bi or a compound.", "properties": {}}, "known_limit": "The work to part is the strained film's, while the metal's surface energy is the unstrained one. The contact angle, the cap on the work of adhesion and any interface energy therefore mix the two, and may be biased where the strain changes the film's area by over 5%, as it does in this cell. The size of that bias wasn't calculated.", "caution": "Some of these results are doubtful; see the notes after them.", "work_of_adhesion_J_per_m2": 0.86, "work_to_part_J_per_m2": 0.86, "work_to_part_before_sides_relax_J_per_m2": 1.78, "work_to_part_by_PET_MAD_J_per_m2": 0.62, "given_back_as_sides_relax_J_per_m2": {"film": 0.33, "ceramic": 0.58}, "contact_angle_degrees": 31, "metal_surface_energy_J_per_m2": 0.47, "ceramic_surface_energy_mean_of_both_faces_J_per_m2": 2.17, "first_layer_above_highest_ceramic_atom_angstrom": 2.24, "first_layer_to_nearest_ceramic_atom": {"Pb–N": {"least_angstrom": 2.3, "mean_angstrom": 3.07, "film_atoms": 9, "film_atoms_near_the_least": 4, "near_means_within_angstrom": 0.35}, "Pb–Si": {"least_angstrom": 2.72, "mean_angstrom": 3.23, "film_atoms": 9, "film_atoms_near_the_least": 4, "near_means_within_angstrom": 0.35}, "Pb–O": {"least_angstrom": 3.24, "mean_angstrom": 3.54, "film_atoms": 9, "film_atoms_near_the_least": 6, "near_means_within_angstrom": 0.35}}, "in_the_top_angstrom_of_a_cell_of_the_bare_face": "1 N, 1 Si and 1 O", "area_angstrom2": 101.0, "film_principal_strains": [0.0647, -0.0081], "angle_as_laid_between_film_shortest_in_plane_bond_and_face_shortest_repeat_degrees": 28.3, "k_mesh": [3, 3, 1], "electron_barrier_with_HSE06_edges_eV": 4.16, "ceramic_HSE06_gap_on_its_mesh_eV": 6.68, "barrier_range_over_the_middle_atoms_eV": 0.32, "barrier_definition": "The bulk's HSE06 conduction edge, lined up on the electrostatic potential at the slab's middle atoms, less the slab's r²SCAN+rVV10 Fermi level. The range is the span of those atoms' line-ups. That span is between single sites of a thin, relaxed slab, and isn't the mean's error. In 173 test designs the innermost atoms alone moved the mean by at most about 0.25 eV.", "bulk_HSE06_and_r2SCAN_edges_seconds_on_16_CPUs": 11, "crystals": ["Si₂N₂O is indexed in Cmc21, with a = 8.867 Å, b = 5.481 Å, c = 4.845 Å, as DFT relaxed it. It started from the Crystallography Open Database's entry 2000185, which PET-MAD relaxed first."], "structure_relaxed_by_PET_MAD": {"cell_angstrom": [[0.0, 10.424, 0.0], [-9.69, -5.212, 0.0], [0.0, 0.0, 29.905]], "elements": ["N", "N", "N", "N", "Si", "Si", "Si", "Si", "O", "O", "O", "O", "N", "N", "N", "N", "Si", "Si", "Si", "Si", "Si", "Si", "Si", "Si", "N", "N", "N", "N", "O", "O", "O", "O", "Si", "Si", "Si", "Si", "N", "N", "N", "N", "N", "N", "N", "N", "Si", "Si", "Si", "Si", "O", "O", "O", "O", "N", "N", "N", "N", "Si", "Si", "Si", "Si", "Si", "Si", "Si", "Si", "N", "N", "N", "N", "O", "O", "O", "O", "Si", "Si", "Si", "Si", "N", "N", "N", "N", "Pb", "Pb", "Pb", "Pb", "Pb", "Pb", "Pb", "Pb", "Pb", "Pb", "Pb", "Pb", "Pb", "Pb", "Pb", "Pb", "Pb", "Pb", "Pb", "Pb", "Pb", "Pb", "Pb", "Pb", "Pb", "Pb", "Pb", "Pb", "Pb", "Pb", "Pb", "Pb", "Pb", "Pb", "Pb", "Pb"], "positions_angstrom": [[-4.111, 3.495, 5.5], [-4.111, -1.717, 5.5], [-8.956, -1.717, 5.5], [-8.956, 3.495, 5.5], [-2.609, 3.856, 5.913], [-2.609, -1.356, 5.913], [-7.454, -1.356, 5.913], [-7.454, 3.856, 5.913], [-2.027, 0.126, 6.029], [-2.027, 5.338, 6.029], [-6.872, 5.338, 6.029], [-6.872, 0.126, 6.029], [-1.66, 2.692, 6.653], [-1.66, 7.904, 6.653], [-6.505, -2.52, 6.653], [-6.505, 2.692, 6.653], [-9.655, -2.288, 6.9], [-9.655, 2.925, 6.9], [-4.81, -2.288, 6.9], [-4.81, 2.925, 6.9], [-2.415, 1.242, 7.186], [-2.415, 6.454, 7.186], [-7.26, 6.454, 7.186], [-7.26, 1.242, 7.186], [-4.095, 1.427, 7.472], [-4.095, 6.64, 7.472], [-8.94, -3.785, 7.472], [-8.94, 1.427, 7.472], [-4.623, 4.005, 8.137], [-4.623, -1.207, 8.137], [-9.468, -1.207, 8.137], [-9.468, 4.005, 8.137], [-0.002, 0.339, 8.589], [-0.002, 5.551, 8.589], [-4.847, 5.551, 8.589], [-4.847, 0.339, 8.589], [-1.678, 0.718, 8.65], [-1.678, 5.931, 8.65], [-6.523, 5.931, 8.65], [-6.523, 0.718, 8.65], [-4.093, 0.544, 10.119], [-4.099, 5.743, 10.136], [-8.941, -4.718, 10.139], [-8.946, 0.531, 10.131], [-2.416, 0.912, 10.2], [-2.42, 6.111, 10.198], [-7.27, 6.101, 10.205], [-7.272, 0.906, 10.208], [-2.162, 2.43, 10.706], [-2.158, 7.642, 10.659], [-7.055, -2.795, 10.698], [-7.037, 2.408, 10.785], [-1.664, 5.024, 11.306], [-1.667, -0.191, 11.3], [-6.522, -0.214, 11.28], [-6.515, 5.016, 11.321], [-9.684, 5.23, 11.624], [-9.68, 0.03, 11.611], [-4.832, 5.228, 11.611], [-4.852, 0.003, 11.563], [-2.378, 3.552, 11.882], [-2.401, 8.755, 11.828], [-7.252, -1.67, 11.872], [-7.242, 3.557, 11.94], [-4.067, 3.782, 12.144], [-4.093, -1.445, 12.069], [-8.93, -1.41, 12.18], [-8.927, 3.808, 12.258], [-4.586, 1.133, 12.71], [-4.53, 6.358, 12.767], [-9.386, -4.033, 12.739], [-9.384, 1.178, 12.737], [-0.018, 2.698, 13.26], [-0.085, 7.886, 13.256], [-4.854, -2.516, 13.187], [-4.851, 2.665, 13.198], [-1.656, 3.064, 13.34], [-1.719, 8.253, 13.293], [-6.482, -2.15, 13.306], [-6.456, 3.121, 13.385], [-16.358, -0.912, 15.415], [-9.233, 2.446, 15.93], [-16.259, 5.579, 15.983], [-13.28, 0.327, 16.092], [-9.938, 9.73, 15.948], [-17.274, 2.365, 15.216], [-12.703, 7.723, 15.204], [-10.451, 5.568, 16.059], [-12.772, 3.363, 15.184], [-17.64, 0.429, 18.771], [-11.118, 3.751, 18.683], [-17.399, -3.082, 18.703], [-14.468, 2.07, 18.642], [-11.246, 0.395, 18.797], [-17.53, 3.877, 18.588], [-14.379, -1.46, 18.622], [-11.091, 7.397, 18.697], [-14.211, 5.506, 18.559], [-9.148, 7.34, 21.545], [-12.378, 5.603, 21.545], [-9.148, 3.866, 21.545], [-15.608, 3.866, 21.545], [-12.378, 2.128, 21.545], [-9.148, 0.391, 21.545], [-15.608, 0.391, 21.545], [-12.378, -1.347, 21.545], [-15.608, -3.084, 21.545], [-16.685, -1.347, 24.405], [-10.225, 2.128, 24.405], [-16.685, 5.603, 24.405], [-13.455, 0.391, 24.405], [-10.225, 9.078, 24.405], [-16.685, 2.128, 24.405], [-13.455, 7.34, 24.405], [-10.225, 5.603, 24.405], [-13.455, 3.865, 24.405]]}, "structure_relaxed_by_DFT": {"cell_angstrom": [[0.0, 10.424, 0.0], [-9.69, -5.212, 0.0], [0.0, 0.0, 29.905]], "elements": ["N", "N", "N", "N", "Si", "Si", "Si", "Si", "O", "O", "O", "O", "N", "N", "N", "N", "Si", "Si", "Si", "Si", "Si", "Si", "Si", "Si", "N", "N", "N", "N", "O", "O", "O", "O", "Si", "Si", "Si", "Si", "N", "N", "N", "N", "N", "N", "N", "N", "Si", "Si", "Si", "Si", "O", "O", "O", "O", "N", "N", "N", "N", "Si", "Si", "Si", "Si", "Si", "Si", "Si", "Si", "N", "N", "N", "N", "O", "O", "O", "O", "Si", "Si", "Si", "Si", "N", "N", "N", "N", "Pb", "Pb", "Pb", "Pb", "Pb", "Pb", "Pb", "Pb", "Pb", "Pb", "Pb", "Pb", "Pb", "Pb", "Pb", "Pb", "Pb", "Pb", "Pb", "Pb", "Pb", "Pb", "Pb", "Pb", "Pb", "Pb", "Pb", "Pb", "Pb", "Pb", "Pb", "Pb", "Pb", "Pb", "Pb", "Pb"], "positions_angstrom": [[-4.111, 3.495, 5.5], [-4.111, -1.717, 5.5], [-8.956, -1.717, 5.5], [-8.956, 3.495, 5.5], [-2.609, 3.856, 5.913], [-2.609, -1.356, 5.913], [-7.454, -1.356, 5.913], [-7.454, 3.856, 5.913], [-2.027, 0.126, 6.029], [-2.027, 5.338, 6.029], [-6.872, 5.338, 6.029], [-6.872, 0.126, 6.029], [-1.66, 2.692, 6.653], [-1.66, 7.904, 6.653], [-6.505, -2.52, 6.653], [-6.505, 2.692, 6.653], [-9.655, -2.288, 6.9], [-9.655, 2.925, 6.9], [-4.81, -2.288, 6.9], [-4.81, 2.925, 6.9], [-2.415, 1.242, 7.186], [-2.415, 6.454, 7.186], [-7.26, 6.454, 7.186], [-7.26, 1.242, 7.186], [-4.095, 1.427, 7.472], [-4.095, 6.64, 7.472], [-8.94, -3.785, 7.472], [-8.94, 1.427, 7.472], [-4.623, 4.005, 8.137], [-4.623, -1.207, 8.137], [-9.468, -1.207, 8.137], [-9.468, 4.005, 8.137], [-0.002, 0.339, 8.589], [-0.002, 5.551, 8.589], [-4.847, 5.551, 8.589], [-4.847, 0.339, 8.589], [-1.678, 0.718, 8.65], [-1.678, 5.931, 8.65], [-6.523, 5.931, 8.65], [-6.523, 0.718, 8.65], [-4.098, 0.554, 10.122], [-4.102, 5.751, 10.135], [-8.946, -4.709, 10.14], [-8.95, 0.54, 10.135], [-2.419, 0.926, 10.198], [-2.423, 6.124, 10.196], [-7.274, 6.113, 10.201], [-7.275, 0.92, 10.205], [-2.142, 2.447, 10.684], [-2.145, 7.66, 10.636], [-7.057, -2.771, 10.657], [-7.024, 2.428, 10.758], [-1.672, 5.041, 11.314], [-1.677, -0.174, 11.306], [-6.531, -0.199, 11.283], [-6.523, 5.033, 11.324], [-9.689, 5.239, 11.623], [-9.685, 0.041, 11.615], [-4.835, 5.231, 11.609], [-4.856, 0.008, 11.566], [-2.387, 3.559, 11.86], [-2.418, 8.764, 11.807], [-7.262, -1.666, 11.843], [-7.25, 3.563, 11.921], [-4.079, 3.768, 12.116], [-4.113, -1.456, 12.048], [-8.941, -1.414, 12.167], [-8.941, 3.8, 12.229], [-4.58, 1.122, 12.731], [-4.517, 6.348, 12.769], [-9.379, -4.039, 12.753], [-9.388, 1.173, 12.759], [-0.029, 2.697, 13.252], [-0.103, 7.892, 13.241], [-4.859, -2.526, 13.188], [-4.863, 2.663, 13.189], [-1.671, 3.055, 13.327], [-1.74, 8.259, 13.278], [-6.502, -2.186, 13.271], [-6.471, 3.112, 13.37], [-16.379, -0.875, 15.383], [-9.277, 2.52, 15.914], [-16.374, 5.612, 15.8], [-13.253, 0.351, 15.976], [-9.931, 9.787, 15.922], [-17.231, 2.413, 15.225], [-12.696, 7.77, 15.174], [-10.402, 5.609, 15.905], [-12.769, 3.375, 15.164], [-17.66, 0.434, 18.735], [-11.062, 3.878, 18.671], [-17.421, -3.169, 18.609], [-14.444, 2.038, 18.58], [-11.292, 0.366, 18.786], [-17.583, 3.938, 18.555], [-14.412, -1.348, 18.568], [-11.026, 7.3, 18.65], [-14.47, 5.542, 18.551], [-9.105, 7.328, 21.391], [-12.335, 5.59, 21.391], [-9.105, 3.853, 21.391], [-15.565, 3.853, 21.391], [-12.335, 2.116, 21.391], [-9.105, 0.378, 21.391], [-15.565, 0.378, 21.391], [-12.335, -1.359, 21.391], [-15.565, -3.096, 21.391], [-16.641, -1.359, 24.251], [-10.182, 2.116, 24.251], [-16.641, 5.59, 24.251], [-13.412, 0.378, 24.251], [-10.182, 9.065, 24.251], [-16.641, 2.116, 24.251], [-13.412, 7.328, 24.251], [-10.182, 5.59, 24.251], [-13.412, 3.853, 24.251]]}, "notes_on_the_results": {"warnings": ["The first layer's atoms have moved sideways against one another by 0.6 Å in rms, so that layer has turned or rearranged under the rest of the film, and the results are for that structure. In PET-MAD this placing takes 0.62 J/m² to part, against a median of 0.62 for all 16."]}, "run_times": ["search of a film's placings with PET-MAD (116 atoms): 65 s on 16 vCPUs (Intel Xeon).", "r²SCAN+rVV10 relaxation of a slab, 5 runs (36 to 116 atoms): 63 to 589 s each on 16 vCPUs (AMD EPYC, Intel Xeon).", "r²SCAN+rVV10 levels of a slab (116 atoms): 164 s on 16 vCPUs (AMD EPYC)."]}